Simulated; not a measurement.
{"formula": "BaCa2MgPt", "space_group": "P4/mmm", "property": "electric field gradients and quadrupole couplings", "method": {"name": "r²SCAN", "program": "dft", "known_error": "These runs use the DFT code's usual PAW data, as the ground state did."}, "notes": ["The gradients are for atoms at rest. Vzz is the tensor's principal value of largest size. A coupling is the size of eQVzz/h, for the isotope's tabulated quadrupole moment Q (Stone, IAEA, INDC(NDS)-0833, 2021).", "Spin–orbit coupling is left out, which can move the gradients at and beside Pt. In our tests it moved some heavy elements' by next to nothing, and Bi's in Bi₂Se₃ by over half.", "We haven't compared a gradient at Pt with measurement, so the known error doesn't cover it.", "The gradients are those of the magnetic state, whose order, uneven filling of the orbitals or slight distortion can give a site a gradient or an asymmetry that the structure's symmetry forbids. Where it makes a site's atoms differ, the largest is given. An NQR line leaves out the hyperfine field of that order, which would split it.", "The remaining notes are on the crystal's structure and ground state.", "r²SCAN can give a metal moments that are too large, or that the real one lacks, and can choose the wrong order."], "caution": "Some of these results are doubtful; see the notes after them.", "values": {"sites": {"Ba": {"Vzz_1e21_V_per_m2": null}, "Ca": {"Vzz_1e21_V_per_m2": -5.75, "asymmetry": 0.01, "isotope": "43Ca", "quadrupole_coupling_size_MHz": 5.67, "highest_NQR_line_MHz": 1.21}, "Mg": {"Vzz_1e21_V_per_m2": -3.51, "asymmetry": 0.0, "isotope": "25Mg", "quadrupole_coupling_size_MHz": 16.9, "highest_NQR_line_MHz": 5.07}, "Pt": {"Vzz_1e21_V_per_m2": -25.0, "asymmetry": 0.0, "Vzz_axis": "along c (towards a neighbouring Mg)"}}}, "structure": {"cell": {"a": 5.628, "c": 5.373}, "sites": [["Ba", "1a", 0, 0, 0], ["Ca", "2e", 0, 0.5, 0.5], ["Mg", "1c", 0.5, 0.5, 0], ["Pt", "1d", 0.5, 0.5, 0.5]], "relaxed_in": "r²SCAN", "starting_structure": "a calculated one from the Alexandria database"}, "ground_state": {"method": "r²SCAN", "program": "dft", "energy_above_hull_meV_per_atom": null, "magnetic_order": "ferromagnetic"}, "notes_on_the_results": {"notes": ["In 10²¹ V/m², Vzz comes out as +0.11 (asymmetry 0.00) at Ba. That isn't given as a value, since it changes much with the k-points.", "The gradient at Pt is what is left of large parts that cancel.", "At Ca and Mg, a coarser mesh of k-points may change the gradient by up to a quarter, or by 0.04 × 10²¹ V/m² where it is small.", "The remaining notes are on the crystal's structure and ground state.", "We don't give the energy above the hull, which is in doubt."]}, "run_times": {"this_property": ["r²SCAN single point with electric field gradients (5 atoms, 2,304 k-points, spin-polarised): 5.1 min on 4 vCPUs (Intel Xeon).", "r²SCAN single point with electric field gradients on a coarser k-mesh as a check (5 atoms, 1,024 k-points, spin-polarised): 2.5 min on 4 vCPUs (Intel Xeon).", "Together these used 31 vCPU-minutes."]}}